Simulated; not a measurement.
{"formula": "MgFeRhO4", "space_group": "P4_122", "property": "effective masses", "method": {"name": "r²SCAN+U without spin–orbit coupling or phonons, as the bare bands' conductivity masses, averaged over each edge's carriers at 300 K", "program": "The DFT code and BoltzTraP2 26.3.1"}, "notes": ["A carrier's mass is the harmonic mean over directions.", "The distance to the next band is the least at one k-point, among the states within 0.1 eV of the edge.", "The moments are held in their order, which a real crystal may have lost at 300 K. Another order, even of nearly the same energy, can halve or double a heavy mass.", "Values are capped at 50 mₑ. A heavier mass is only rough, and the interpolation's noise can make it far too light.", "These masses can depend strongly on the U, and with the same U two codes differed by a quarter in one of our tests. Real carriers in such a crystal may hop as small polarons, which are left out.", "The remaining notes are on the crystal's structure and ground state.", "In our tests on oxides, the gap in r²SCAN with a U missed measured ones by 0.5 eV on average, and was about as often too wide as too narrow.", "r²SCAN+U can choose the wrong magnetic order, or give one to a crystal that really has none."], "caution": "Some of these results are doubtful; see the notes after them.", "structure": {"cell": {"a": 5.995, "c": 8.524}, "sites": [["Mg", "4c", 0.2539, 0.2539, 0.375], ["Fe", "4a", 0, 0.2465, 0], ["Rh", "4b", 0.5, 0.2437, 0], ["O", "8d", 0.0126, 0.2464, 0.7612], ["O", "8d", 0.249, 0.4767, 0.99]], "relaxed_in": "r²SCAN+U (U = 2.5 eV on Fe)", "starting_structure": "a calculated one from the Open Quantum Materials Database"}, "values": {"electron_mass_mₑ": 46, "electron_masses_by_direction_mₑ": {"in the ab plane": "over 50", "along c": 19}, "electron_density_of_states_mass_mₑ": 18, "effective_density_of_conduction_states_at_300_K_per_cm3": 1.9e+21, "distance_to_the_next_conduction_band_of_its_spin_eV": 0.0, "hole_mass_mₑ": 3.6, "hole_masses_by_direction_mₑ": {"in the ab plane": 3.1, "along c": 5.0}, "hole_density_of_states_mass_mₑ": 3.4, "effective_density_of_valence_states_at_300_K_per_cm3": 1.5e+20, "distance_to_the_next_valence_band_of_its_spin_eV": 0.0}, "ground_state": {"method": "r²SCAN+U", "program": "dft", "energy_above_hull_meV_per_atom": 6, "magnetic_order": "antiferromagnetic"}, "notes_on_the_results": {"notes": ["Electrons: 160 mₑ in the ab plane and 19.0 along c, with a harmonic mean of 46.0. Their density-of-states mass, with all bands and valleys, is 17.9 mₑ. At the edge's own wavevector, the next band of its spin lies 0.07 eV higher. Among the states within 0.1 eV of the edge, that vertical distance falls to zero.", "The gap of these bands, 1.50 eV, is well under HSE06's, 2.75, but HSE06 can overstate the gaps of such compounds, so either may be the nearer.", "The magnetic cell is twice as large as the crystal's primitive cell. That folds the bands, so the next band can be the same one, brought from another wavevector."], "on_the_method": {"known_error": "We have no test on magnets or on bands as narrow as its electrons' and holes', whose masses depend strongly on the functional and the U, and whose real carriers often hop as small polarons."}}, "run_times": {"this_property": ["r²SCAN+U single point with band energies, 7 runs (56 atoms, 96 k-points, spin-polarised): from 93 s (bands at 18 k-points) to 10 min (bands at 160 k-points) on 16 vCPUs, summing to 42 min.", "BoltzTraP2, band interpolation and Boltzmann transport (56 atoms, 46 bands, 126 irreducible k-points): 8 s on 4 vCPUs (Intel Xeon).", "Together these used 11 vCPU-hours."]}}